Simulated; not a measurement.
{"formula": "CuGa3As2Se2", "space_group": "P-4m2", "property": "point defect", "of": {"defect": "Tb on Cu's site"}, "method": {"name": "HSE06 supercell at one k-point, with the atoms held where r²SCAN left them after a search in PBEsol, and corrected for its size, with the 4f electrons of Tb held in the core, as many as Tb³⁺ has", "program": "VASP 6.6.1, with our DFT code for the band gap and the permittivities, and pydefect 0.10.1 for the correction", "known_error": "This sort of defect wasn't checked systematically, but donors' levels deeper than 0.1 eV were 0.3 eV from measured ones on average, and anion vacancies' 0.5 eV; any level at which the 4f shell of Tb gains or loses an electron is missing, and so is any charge that needs one."}, "notes": ["Charges from +2 to 0 were calculated, in a supercell of 64 atoms whose images lie 11.2 Å apart. There, at one mean-value k-point, away from Γ, VASP relaxed nine defect structures with PBEsol, and then, with r²SCAN, the best at each charge that the defect held. A relaxation stops, often at its first step in the second functional, once it is predicted to gain under 4 meV more in the first or 8 meV in the second, and that gain is counted. One that runs out of steps may have up to 50 meV left. The size correction (after Kumagai and Oba) uses a static permittivity of 11.5 to 12.3 by axis, from our DFT code's perturbation theory with r²SCAN. That functional gives this crystal a direct gap of only 0.30 eV, so the permittivity is a rough one, from a coarse k-mesh that avoids the points of high symmetry.", "A shallow level's depth isn't the hybrid's own, since the model takes its mass and permittivity from the study in r²SCAN.", "The remaining notes are on the crystal's structure and ground state.", "r²SCAN puts Cu's and Ag's filled d levels too high, so such a compound's gap is typically 0.6 to 1.1 eV too narrow, and can close."], "caution": "Some of these results are doubtful; see the notes after them.", "structure": {"cell": {"a": 3.976, "c": 11.282}, "sites": [["Cu", "1a", 0, 0, 0], ["Ga", "1d", 0, 0, 0.5], ["Ga", "2f", 0.5, 0.5, 0.2484], ["As", "2g", 0, 0.5, 0.3737], ["Se", "2g", 0, 0.5, 0.8801]], "relaxed_in": "r²SCAN", "starting_structure": "a calculated one, made by putting other elements into a structure from the Materials Project or the Crystallography Open Database and relaxing it with the learned potential PET-OMat"}, "values": {"host_band_gap_eV": 0.97, "stable_charges": [2, 1, 0], "further_charges_may_be_stable": true, "transition_levels": [{"charges": "+2/+1", "above_valence_band_eV": 0.94, "below_conduction_band_eV": 0.03, "kind": "shallow donor"}, {"charges": "+1/0", "above_valence_band_eV": 0.97, "below_conduction_band_eV": 0.0, "kind": "shallow donor"}]}, "ground_state": {"method": "r²SCAN", "program": "our DFT code", "energy_above_hull_meV_per_atom": 9, "magnetic_order": "none"}, "notes_on_the_results": {"notes": ["VASP then ran HSE06 on three of the defect's structures and on the perfect cell, with the atoms held. Those are the states that were stable in r²SCAN or might become so, and the hybrid hasn't tested any other charge. The valence-band top is the perfect cell's highest level, moved by r²SCAN's step from its k-point to the true top, and the gap of 1.0 eV is HSE06's by our DFT code.", "As the Fermi level rises through the gap, the defect's charge goes from +2 to +1, then 0. (+2/+1) is shallow: no deeper state of its electron was found, and a hydrogen-like model with a calculated band mass of 0.083 free-electron masses binds it by roughly 0.031 eV. (+1/0) is shallow: no deeper state of its electron was found, and a hydrogen-like model with a calculated band mass of 0.083 free-electron masses binds it by under 0.01 eV. No negative state was found to be stable in the gap.", "Counting from the valence-band top, the study from r²SCAN's energies, in the same gap, has (+2/+1) shallow, about 0.031 eV from the conduction-band bottom by a hydrogen-like model; (+1/0) shallow, under 0.01 eV from the conduction-band bottom by a hydrogen-like model.", "At a charge of +2, it has 4 Se at 2.69 to 2.73 Å, where Cu had 4 Se at 2.40 Å.", "In HSE06 some of the charge is in a band at a charge of +1, so that state is left out.", "The 4f electrons of Tb are held in the core, so any band edge, level or trapping that they would bring is left out. No run was made at a negative charge, since the search stops where PBEsol shows no level of the defect's own for more electrons, so such a state isn't ruled out.", "These further numbers aren't settled. A state at a charge of +1 isn't counted, since some of the charge is in a band. If it is counted, then by HSE06's own states, at +2, +1 and 0, (+2/+1) lies 0.33 eV inside the conduction band. The energy of so spread an electron depends on the cell. At its one k-point, the perfect crystal's lowest empty level lies 0.81 eV above the conduction-band bottom, and the electron gains up to 0.09 eV by exchange with itself.", "With so narrow a gap in r²SCAN the bands are far from parabolic, so the band mass is rough, and so is a shallow level's depth. Only the nearest neighbours are listed, so longer bonds may be left out."]}, "run_times": {"this_property": ["Our DFT code, r²SCAN single point (8 atoms, 50 k-points): 9 s on 4 vCPUs (AMD EPYC).", "Our DFT code, HSE06 single point with band energies, 2 runs (8 atoms, 147 k-points): 71 s (bands at 2 k-points) and 2.4 min (bands at 5 k-points) on 16 vCPUs (AMD EPYC).", "Our DFT code, HSE06 single point (8 atoms, 147 k-points): 47 s on 16 vCPUs (AMD EPYC).", "Our DFT code, r²SCAN single point with band energies (8 atoms, 150 k-points, bands at 4 k-points): 14 s on 4 vCPUs (AMD EPYC).", "Our DFT code, r²SCAN DFPT permittivity and Born charges with their ground state (8 atoms, 50 k-points): 4.5 min on 4 vCPUs (AMD EPYC).", "Our DFT code, r²SCAN DFPT Γ-point phonons with their ground state (8 atoms, 50 k-points): 24 min on 4 vCPUs (AMD EPYC).", "pydefect, finite-size charge corrections, 7 runs: 2 to 3 s each on 4 vCPUs, summing to 15 s.", "Its runs, timed or not, include those on the perfect crystal, and the semilocal search for the defect's structures."]}}